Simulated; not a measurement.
{"formula": "Zr3P", "space_group": "P4_2/n", "property": "electric field gradients and quadrupole couplings", "method": {"name": "r²SCAN", "program": "dft", "known_error": "In our tests on 74 crystals, 83 quadrupole couplings of various elements lay typically 10% from the measured ones, and within 25% four times in five, though small ones can be far off."}, "notes": ["The gradients are for atoms at rest. Vzz is the tensor's principal value of largest size. A coupling is the size of eQVzz/h, for the isotope's tabulated quadrupole moment Q (Stone, IAEA, INDC(NDS)-0833, 2021). A site's number counts its element's sites in the structure's order."], "caution": "Some of these results are doubtful; see the notes after them.", "structure": {"origin_choice": 2, "cell": {"a": 10.842, "c": 5.372}, "sites": [["Zr", "8g", 0.0347, 0.5705, 0.2348], ["Zr", "8g", 0.1131, 0.2222, 0.029], ["Zr", "8g", 0.1425, 0.6654, 0.7118], ["P", "8g", 0.0438, 0.2086, 0.5377]], "relaxed_in": "r²SCAN", "starting_structure": "a calculated one from the Materials Project"}, "values": {"sites": {"Zr1": {"Vzz_1e21_V_per_m2": -5.66, "asymmetry": 0.42, "Vzz_axis": "at 49° to its shortest bond (to P)", "isotope": "91Zr", "quadrupole_coupling_size_MHz": 24.1, "highest_NQR_line_MHz": 7.0}, "Zr2": {"Vzz_1e21_V_per_m2": -6.84, "asymmetry": 0.12, "Vzz_axis": "at 46° to its shortest bond (to P)", "isotope": "91Zr", "quadrupole_coupling_size_MHz": 29.1, "highest_NQR_line_MHz": 8.7}, "Zr3": {"Vzz_1e21_V_per_m2": 7.97, "asymmetry": 0.17, "Vzz_axis": "at 85° to its shortest bond (to P)", "isotope": "91Zr", "quadrupole_coupling_size_MHz": 33.9, "highest_NQR_line_MHz": 10.1}, "P": {"Vzz_1e21_V_per_m2": -0.93, "asymmetry": 0.89}}}, "ground_state": {"method": "r²SCAN", "program": "dft", "energy_above_hull_meV_per_atom": 0, "magnetic_order": "none"}, "notes_on_the_results": {"notes": ["At P, a coarser mesh of k-points may change the gradient by up to a quarter, or by 0.04 × 10²¹ V/m² where it is small.", "Where the asymmetry is near 1, Vzz's sign and axis say little.", "The remaining notes are on the crystal's structure and ground state.", "Learned potentials relaxed some other structures of this formula and put them higher, and DFT didn't calculate them, so one may still be lower."]}, "run_times": {"this_property": ["r²SCAN single point with electric field gradients, 2 runs (32 atoms): 14 s (80 k-points) and 30 s (160 k-points) on 16 vCPUs (AMD EPYC)."]}}